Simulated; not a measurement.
{"formula": "Mg3MnNi8", "space_group": "R3m", "property": "plasma frequency and Fermi velocity", "method": {"name": "r²SCAN", "program": "The DFT code and BoltzTraP2 26.3.1", "known_error": "In our tests on 28 metals, its plasma frequencies missed the measured ones by 13% in the median and were mostly too high, most of all in the magnets Fe and FeSn, at 1.7 and 2.6 times the measured."}, "notes": ["BoltzTraP2 interpolated the bands from 1030 irreducible k-points. The sums over the Fermi surface are at 300 K, without spin–orbit coupling. The plasma frequency is Drude's, unscreened. All electrons are taken to have one mean free path λ, which isn't calculated. Correlations that make electrons heavier are left out.", "These are the figures of the magnetic order that is given, and can change much with that order.", "The remaining notes are on the crystal's structure and ground state.", "r²SCAN can give a metal moments that are too large, or that the real one lacks, and can choose the wrong order."], "caution": "The crystal's structure or ground state is in some doubt; see the notes after the results.", "structure": {"cell": {"a": 4.749, "c": 23.268}, "sites": [["Mg", "3a", 0, 0, 0], ["Mg", "3a", 0, 0, 0.126], ["Mg", "3a", 0, 0, 0.5025], ["Mn", "3a", 0, 0, 0.6266], ["Ni", "3a", 0, 0, 0.3136], ["Ni", "3a", 0, 0, 0.8136], ["Ni", "9b", 0.1662, 0.8338, 0.8978], ["Ni", "9b", 0.1674, 0.8326, 0.3961]], "relaxed_in": "r²SCAN", "starting_structure": "a calculated one from the Alexandria database"}, "values": {"plasma_frequency_eV": 4.09, "rms_fermi_velocity_1e5_m_per_s": 3.25, "resistivity_times_mean_free_path_1e-16_ohm_m2": 12.3, "lowest_plasma_frequency_eV": 3.91, "highest_plasma_frequency_eV": 4.18, "resistivity_times_mean_free_path_along_best_axis_1e-16_ohm_m2": 11.7, "resistivity_times_mean_free_path_along_worst_axis_1e-16_ohm_m2": 13.5, "spin_polarisation_of_current_percent": 59}, "ground_state": {"method": "r²SCAN", "program": "dft", "energy_above_hull_meV_per_atom": 24, "magnetic_order": "ferromagnetic", "kind_of_order_is_decided_in_this_method": false}, "notes_on_the_results": {"notes": ["The plasma frequency is 4.18 eV in the ab plane and 3.91 along c, with a root mean square of 4.09.", "The resistivity times λ is 11.7 × 10⁻¹⁶ Ω m² in the ab plane and 13.5 along c, with a harmonic mean of 12.3.", "The mean plasma frequency is 3.64 eV for the majority spin and 1.86 eV for the minority spin, which add in squares. In these sums the two spins have 0.18 and 0.58 states per eV and atom, with root-mean-square velocities of 5.93 and 1.70 × 10⁵ m/s. With one relaxation time, the current's spin polarisation is 59%, in favour of the majority spin.", "The remaining notes are on the crystal's structure and ground state.", "The magnetic order is undecided, since the lowest states are too close to rank with confidence."]}, "run_times": {"this_property": ["r²SCAN single point with band energies, 9 runs (12 atoms, 784 k-points, spin-polarised): from 28 s (bands at 58 k-points) to 2.5 min (bands at 320 k-points) on 16 vCPUs (AMD EPYC), summing to 10 min.", "BoltzTraP2, band interpolation and Boltzmann transport, 4 runs (12 atoms): from 17 s (20 bands, 144 irreducible k-points) to 25 s (20 bands, 1,030 irreducible k-points) on 4 vCPUs (AMD EPYC), summing to 83 s.", "Together these used 2.8 vCPU-hours."]}}